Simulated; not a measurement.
{"formula": "Li5SbO5", "space_group": "C2/m", "property": "Bader charges", "method": {"name": "r²SCAN, with Bader's analysis of the density", "program": "our DFT code", "known_error": "In our tests on over 100 crystals, our DFT code's and VASP's mean charges of an element differed by 0.01 e in the median, and by about 0.3 e at most, in perchlorates, where our DFT code's match a calculation with all the electrons."}, "notes": ["Sites are numbered by element in the order of the structure's list, and are given only where an element's atoms differ by 0.05 e or more.", "A Bader charge is not an oxidation state: in a salt it's usually smaller, and in an alloy it also counts how the atoms share the space.", "Our own script averages the atoms' charges, and gives any maximum of the density on a bond between two like atoms of a non-metal or metalloid to those atoms.", "The values leave out spin–orbit coupling.", "The remaining notes are on the crystal's structure and ground state.", "The gap in r²SCAN is typically 20 to 30% too narrow, by our tests."], "values": {"mean_charges_e": {"Li": 0.89, "Sb": 3.07, "O": -1.51}, "charges_of_unlike_sites_e": {"O1": -1.47, "O2": -1.52, "O3": -1.51}, "mean_basin_volumes_Å3": {"Li": 3.1, "Sb": 8.6, "O": 16.4}}, "structure": {"cell": {"a": 9.676, "b": 4.006, "c": 5.794, "beta": 108.88}, "sites": [["Li", "2a", 0, 0, 0], ["Li", "4i", 0.2867, 0, 0.1555], ["Li", "4i", 0.3108, 0, 0.6401], ["Sb", "2c", 0, 0, 0.5], ["O", "2d", 0, 0.5, 0.5], ["O", "4i", 0.1446, 0, 0.3264], ["O", "4i", 0.1571, 0, 0.8174]], "relaxed_in": "r²SCAN", "starting_structure": "a measured one from the Crystallography Open Database"}, "ground_state": {"method": "r²SCAN", "program": "our DFT code", "energy_above_hull_meV_per_atom": 0, "magnetic_order": "none"}, "run_times": {"this_property": ["Our DFT code, r²SCAN single point with Bader charges (11 atoms, 392 k-points): 13 s on 4 vCPUs (AMD EPYC)."]}}